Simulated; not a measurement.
{"material": "amorphous SiO₂/largely crystalline HfO₂ with an oxide layer of 75% Ba and 25% Ga", "family": "dipole layers between amorphous silica and largely crystalline hafnia", "design": {"dopant": "Ba", "codopant": "Ga", "share": 25}, "added_cations_1e14_per_cm2": {"Ba": 5.44, "Ga": 1.81}, "method": "Learned potentials made this structure. NEP89 quenched the two films, and PET-MAD relaxed them, and then, with every mass set to 25 u, melted the middle of the stack at 5000 K, held it at 3200 K for 4.5 ps, cooled it to 1400 K in 9 ps and then to 100 K, and relaxed it. r²SCAN at 500 eV (PAW, Γ point, dipole correction) then relaxed it for up to 12 steps, towards 0.12 eV/Å. Atoms tagged 0 stayed where the potentials put them, and those tagged 2 moved as one body. The undoped stacks' and crystalline oxides' values were calculated beforehand in the DFT code, with the same PAW files. A threshold shift is the vacuum step of a blank, which is the same stack with a layer of HfO₂, less this stack's.", "check_against_measurements": "This method missed its check: for six elements, differences between mean shifts were 0.32 V off, where 0.25 was allowed and predicting no change gives 0.44. That supports a large change's direction, and not its size. The other quantities are unchecked. No measured shift was compared for Ba. No measured shift was compared for Ga.", "limits": "There is no silicon channel, gate metal or fixed charge, and the layer was put at the interface by hand. The potentials have no explicit long-range electrostatics. PET-MAD's energies favour large dipoles more than r²SCAN's do, so it probably exaggerates differences between layers. The slab's free faces can set its gap. The melt's height is fixed by an assumed volume for each oxide, which the added thickness mostly repeats.", "note": "This is one small glass. Its step scatters from glass to glass by 0.6 to 1.2 V, depending on the layer, so only the mean of many is a prediction. A state's shares are as the DFT code divides it among the atoms, and another division would give other shares.", "zero_of_the_shifts": "The blank only adds HfO₂ to HfO₂, which should shift nothing, yet its vacuum step lies 0.26 ± 0.05 V from that of the stack with no layer, for an unknown cause. So the zero of these shifts is unsure by about that much, and those from the blank were mostly more negative than the measured ones.", "threshold_shift_of_all_cells_V": {"mean": -0.986, "standard_error": 0.088, "cells": 128, "mean_from_the_stack_with_no_layer": -0.721}, "r2SCAN": {"vacuum_step_hafnia_less_silica_eV": -1.191, "slab_gap_eV": 4.205, "highest_filled_state_shares": {"Si": 0.0, "O": 0.94, "Hf": 0.04, "Ga": 0.01, "Ba": 0.0}, "lowest_empty_state_shares": {"Si": 0.01, "O": 0.48, "Hf": 0.45, "Ga": 0.03, "Ba": 0.03}, "threshold_shift_V": -0.65, "largest_force_left_eV_per_angstrom": 0.102, "dopants": {"Ba": {"effective_coordination_number": 5.72, "oxygen_bond_angstrom": 2.716, "share_of_its_oxygens_on_Si": 0.64, "share_of_its_oxygens_on_Hf": 0.39}, "Ga": {"effective_coordination_number": 3.92, "oxygen_bond_angstrom": 1.859, "share_of_its_oxygens_on_Si": 0.38, "share_of_its_oxygens_on_Hf": 0.62}}, "Si_O_Si_bridges": 42, "oxygens_on_one_Si": 12, "O_O_bonds": 0}, "structure_from_the_learned_potentials": {"cell_angstrom": [10.5, 10.5, 30.0], "elements": "Si O O O O Si Si O O O Si O Si O O Si Si O Si Si O O O O O O O Si O O Si O O O O O O O Si O Si Si O O Si O Si O O O O Si O O O O Si O O O Si O O Si O O Si O O Si Si Si O O O O Hf O O Hf Hf O O O O O Hf O O O O O Hf O O O Hf O O O O O O Hf O O Hf Hf Hf O O O O O Hf O O Hf Hf Hf O O Hf O O Hf O O O O Hf Hf O O Hf O Hf O Hf Hf O Hf Hf O Ga Ba O Ba O O O Ba O Ba Ba O Ga O Ba O O", "tags": "11111010010010001101010101001101001111001001101010010010000111100101101111211121121112111212112221221111212212122111111222222121212211222212222211111111111111111", "positions_angstrom": [[9.41, 4.226, 11.738], [6.969, 9.122, 12.49], [3.015, 8.836, 10.382], [1.37, 7.868, 16.058], [7.016, 1.784, 13.57], [1.683, 9.349, 6.156], [9.188, 6.832, 9.834], [3.358, 4.165, 8.752], [4.925, 0.256, 5.913], [8.472, 8.077, 10.576], [9.61, 0.079, 6.34], [5.833, 0.377, 8.38], [3.391, 1.73, 11.634], [0.012, 7.313, 9.032], [5.95, 8.423, 5.584], [5.747, 9.278, 8.65], [8.043, 1.926, 10.232], [2.678, 3.055, 12.172], [7.364, 8.308, 6.428], [6.086, 2.617, 12.467], [2.105, 6.207, 7.999], [0.358, 4.04, 12.454], [8.967, 1.576, 6.162], [3.765, 9.559, 16.821], [4.511, 8.769, 7.705], [5.524, 8.64, 10.098], [7.072, 8.589, 8.011], [4.584, 9.181, 6.111], [8.021, 0.323, 10.537], [9.481, 9.791, 12.292], [1.116, 0.447, 8.461], [5.527, 4.024, 12.907], [8.209, 4.13, 6.852], [3.106, 8.949, 5.433], [0.688, 10.415, 16.915], [2.328, 5.288, 13.5], [8.386, 4.285, 12.929], [6.741, 2.572, 10.957], [8.014, 2.541, 7.084], [8.266, 6.064, 8.753], [6.854, 1.862, 15.25], [0.682, 6.831, 7.627], [0.907, 7.991, 6.549], [1.202, 8.661, 12.183], [8.111, 9.459, 11.46], [1.533, 2.036, 8.446], [10.364, 8.687, 13.122], [8.243, 2.182, 8.656], [1.832, 5.133, 10.664], [2.145, 10.183, 7.468], [6.48, 2.259, 6.676], [1.91, 9.68, 11.15], [10.131, 0.107, 7.898], [10.202, 5.732, 6.972], [9.286, 2.788, 10.905], [7.892, 6.78, 6.259], [8.597, 5.654, 7.203], [3.987, 2.076, 7.486], [8.492, 9.428, 6.02], [0.203, 9.612, 14.461], [1.91, 4.502, 12.196], [3.903, 6.453, 9.858], [9.408, 5.627, 10.902], [5.31, 1.259, 7.117], [0.48, 10.253, 5.462], [3.561, 1.829, 10.039], [3.064, 2.584, 8.684], [1.05, 10.422, 9.997], [4.529, 7.547, 12.255], [2.675, 5.5, 9.319], [4.222, 7.802, 10.726], [0.319, 9.109, 16.003], [9.458, 8.684, 16.764], [7.07, 2.37, 19.938], [2.007, 9.339, 22.754], [10.462, 2.883, 15.558], [8.893, 6.66, 20.287], [7.331, 5.467, 20.946], [9.006, 9.339, 22.752], [4.087, 1.035, 17.158], [2.385, 7.041, 20.403], [3.757, 9.013, 24.566], [4.36, 3.006, 17.587], [4.133, 2.56, 20.247], [0.368, 0.412, 20.609], [2.003, 1.366, 22.552], [1.141, 2.03, 16.806], [2.289, 1.088, 18.49], [3.674, 5.465, 20.956], [5.506, 4.087, 22.752], [1.838, 8.457, 18.875], [9.007, 4.091, 22.756], [5.555, 6.372, 20.422], [6.672, 9.023, 16.708], [3.756, 1.32, 24.506], [0.255, 6.572, 24.517], [3.758, 10.452, 23.036], [6.807, 3.382, 15.687], [7.257, 6.571, 24.512], [2.007, 4.091, 22.75], [0.158, 5.621, 20.881], [7.269, 0.053, 20.971], [3.742, 0.124, 20.98], [5.556, 1.089, 20.422], [0.259, 3.761, 24.565], [2.721, 1.728, 15.749], [5.506, 7.866, 24.142], [0.255, 10.454, 23.036], [5.434, 8.56, 18.122], [7.255, 3.761, 24.567], [1.638, 3.81, 17.607], [0.256, 9.014, 24.565], [9.004, 1.367, 22.555], [4.307, 7.113, 17.261], [3.509, 4.105, 19.041], [4.177, 7.85, 19.994], [9.33, 5.657, 18.628], [8.738, 1.381, 20.281], [0.405, 4.444, 19.168], [9.006, 7.867, 24.143], [9.008, 6.618, 22.558], [3.758, 6.571, 24.514], [5.506, 2.615, 24.142], [5.504, 1.366, 22.556], [0.256, 1.321, 24.508], [2.319, 1.494, 20.452], [7.254, 9.012, 24.566], [6.834, 7.568, 19.354], [5.504, 6.614, 22.558], [9.692, 7.317, 13.486], [9.006, 2.616, 24.141], [2.005, 7.868, 24.146], [9.722, 2.815, 19.2], [5.247, 5.09, 18.982], [0.257, 5.206, 23.043], [5.507, 9.337, 22.75], [3.757, 5.204, 23.041], [7.257, 1.32, 24.513], [0.229, 9.695, 18.975], [7.257, 5.203, 23.04], [2.005, 6.618, 22.561], [2.006, 2.616, 24.138], [7.258, 10.454, 23.039], [3.756, 3.762, 24.566], [2.75, 8.055, 17.251], [4.134, 4.082, 15.089], [8.103, 0.942, 15.794], [4.929, 9.595, 13.928], [5.334, 0.138, 18.651], [9.899, 8.329, 20.052], [2.556, 0.388, 12.068], [0.082, 5.452, 15.009], [1.782, 3.384, 20.216], [9.756, 1.638, 13.584], [7.333, 4.015, 18.039], [4.812, 1.524, 12.375], [8.147, 10.01, 16.978], [8.88, 0.158, 18.62], [6.885, 6.33, 12.474], [2.119, 5.792, 18.944], [5.448, 1.123, 15.623]]}, "structure_after_r2SCAN": {"cell_angstrom": [10.5, 10.5, 30.0], "elements": "Si O O O O Si Si O O O Si O Si O O Si Si O Si Si O O O O O O O Si O O Si O O O O O O O Si O Si Si O O Si O Si O O O O Si O O O O Si O O O Si O O Si O O Si O O Si Si Si O O O O Hf O O Hf Hf O O O O O Hf O O O O O Hf O O O Hf O O O O O O Hf O O Hf Hf Hf O O O O O Hf O O Hf Hf Hf O O Hf O O Hf O O O O Hf Hf O O Hf O Hf O Hf Hf O Hf Hf O Ga Ba O Ba O O O Ba O Ba Ba O Ga O Ba O O", "tags": "11111010010010001101010101001101001111001001101010010010000111100101101111211121121112111212112221221111212212122111111222222121212211222212222211111111111111111", "positions_angstrom": [[9.386, 4.264, 11.733], [7.045, 9.218, 12.506], [3.101, 8.898, 10.4], [1.426, 8.126, 16.072], [6.987, 1.972, 13.548], [1.683, 9.349, 6.156], [9.176, 6.856, 9.832], [3.358, 4.165, 8.752], [4.925, 0.256, 5.913], [8.487, 8.12, 10.57], [9.61, 0.079, 6.34], [5.833, 0.377, 8.38], [3.374, 1.77, 11.638], [0.012, 7.313, 9.032], [5.95, 8.423, 5.584], [5.747, 9.278, 8.65], [8.035, 1.958, 10.227], [2.644, 3.091, 12.168], [7.364, 8.308, 6.428], [6.051, 2.731, 12.401], [2.105, 6.207, 7.999], [0.332, 4.071, 12.457], [8.967, 1.576, 6.162], [3.788, 9.965, 16.82], [4.511, 8.769, 7.705], [5.566, 8.613, 10.092], [7.072, 8.589, 8.011], [4.584, 9.181, 6.111], [8.012, 0.356, 10.501], [9.542, 9.904, 12.227], [1.116, 0.447, 8.461], [5.477, 4.15, 12.772], [8.209, 4.13, 6.852], [3.106, 8.949, 5.433], [0.784, 10.697, 16.809], [2.31, 5.417, 13.364], [8.361, 4.33, 12.918], [6.717, 2.608, 10.907], [8.014, 2.541, 7.084], [8.266, 6.064, 8.753], [6.779, 2.225, 15.199], [0.682, 6.831, 7.627], [0.907, 7.991, 6.549], [1.225, 8.661, 12.125], [8.161, 9.518, 11.436], [1.533, 2.036, 8.446], [10.417, 8.819, 13.086], [8.243, 2.182, 8.656], [1.756, 5.106, 10.597], [2.145, 10.183, 7.468], [6.48, 2.259, 6.676], [1.955, 9.706, 11.14], [10.131, 0.107, 7.898], [10.202, 5.732, 6.972], [9.266, 2.823, 10.909], [7.892, 6.78, 6.259], [8.597, 5.654, 7.203], [3.987, 2.076, 7.486], [8.492, 9.428, 6.02], [0.368, 9.794, 14.349], [1.87, 4.531, 12.135], [3.866, 6.462, 9.923], [9.4, 5.675, 10.921], [5.31, 1.259, 7.117], [0.48, 10.253, 5.462], [3.557, 1.845, 10.044], [3.064, 2.584, 8.684], [1.074, 10.413, 9.985], [4.595, 7.612, 12.298], [2.675, 5.5, 9.319], [4.262, 7.816, 10.766], [0.386, 9.377, 15.929], [9.425, 9.007, 16.476], [7.448, 2.882, 19.69], [2.392, 9.941, 22.634], [10.204, 3.119, 15.591], [9.322, 7.228, 20.2], [7.717, 6.111, 20.841], [9.39, 9.941, 22.633], [3.984, 1.463, 17.057], [2.67, 7.464, 20.285], [4.142, 9.615, 24.447], [4.339, 3.436, 17.553], [4.484, 3.107, 20.247], [0.674, 0.974, 20.609], [2.387, 1.969, 22.433], [0.913, 2.554, 16.915], [2.262, 1.377, 18.512], [4.061, 5.996, 20.84], [5.891, 4.69, 22.633], [2.032, 8.816, 18.816], [9.392, 4.693, 22.636], [5.944, 6.964, 20.286], [6.734, 9.498, 16.553], [4.14, 1.922, 24.387], [0.64, 7.174, 24.398], [4.142, 11.054, 22.916], [6.733, 3.773, 15.556], [7.641, 7.173, 24.392], [2.392, 4.693, 22.631], [0.64, 6.28, 20.702], [7.622, 0.633, 20.833], [4.093, 0.687, 20.857], [5.894, 1.625, 20.248], [0.644, 4.363, 24.446], [2.553, 2.199, 15.85], [5.891, 8.469, 24.023], [0.64, 11.056, 22.917], [5.517, 9.089, 18.003], [7.64, 4.363, 24.448], [1.441, 4.478, 17.124], [0.64, 9.617, 24.446], [9.389, 1.969, 22.436], [4.514, 7.561, 17.082], [3.994, 4.661, 19.043], [4.428, 8.353, 19.856], [9.629, 6.157, 18.548], [9.082, 1.871, 20.104], [0.763, 5.008, 18.919], [9.39, 8.469, 24.024], [9.392, 7.22, 22.439], [4.142, 7.173, 24.395], [5.89, 3.218, 24.022], [5.888, 1.968, 22.436], [0.64, 1.923, 24.389], [2.64, 2.043, 20.382], [7.639, 9.614, 24.447], [7.025, 8.212, 19.179], [5.889, 7.216, 22.439], [9.682, 7.494, 13.495], [9.391, 3.218, 24.022], [2.39, 8.47, 24.027], [10.201, 3.208, 18.83], [5.738, 5.575, 18.892], [0.641, 5.808, 22.924], [5.892, 9.94, 22.631], [4.142, 5.807, 22.922], [7.642, 1.922, 24.394], [0.646, 10.288, 18.897], [7.642, 5.805, 22.921], [2.39, 7.22, 22.442], [2.391, 3.218, 24.019], [7.642, 11.056, 22.92], [4.141, 4.364, 24.447], [2.879, 8.346, 17.162], [4.083, 4.343, 14.981], [8.013, 1.373, 15.841], [5.117, 9.764, 14.008], [5.47, 0.693, 18.506], [10.112, 8.967, 19.92], [2.549, 0.428, 12.071], [0.204, 5.652, 14.924], [2.133, 3.906, 19.935], [9.715, 1.742, 13.625], [7.726, 4.478, 17.737], [4.804, 1.604, 12.367], [8.275, 10.383, 16.924], [9.213, 0.637, 18.468], [6.954, 6.448, 12.642], [2.541, 6.212, 18.738], [5.313, 1.562, 15.51]]}, "run_times": ["melt and quench of 2 cells with the learned potential PET-MAD, 64 runs (161 atoms): 2,061 to 5,702 s each on 4 vCPUs (AMD EPYC, Intel Xeon).", "r²SCAN relaxation, 128 runs (161 atoms): 118 to 1,322 s each on 16 vCPUs (AMD EPYC, Intel Xeon).", "HSE06 single point, 4 runs (161 atoms): 533 to 965 s each on 16 vCPUs (AMD EPYC, Intel Xeon)."]}